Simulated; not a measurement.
{"formula": "TmAuGe", "space_group": "P6_3mc", "property": "Mössbauer parameters", "of": {"nucleus": "197Au"}, "method": {"name": "r²SCAN", "program": "our DFT code", "known_error": "Those of linear gold(I) were 11 to 38% too small, and those of square-planar gold(III) up to 1.9 mm/s off, most of all where the measured one is near zero."}, "notes": ["Spin–orbit coupling is left out, which can move the gradients at and beside Au. In our tests it moved some heavy elements' by next to nothing, and Bi's in Bi₂Se₃ by over half.", "The line was fitted to shifts from −1.47 to +2.45 mm/s, so one outside that range may be further off.", "The remaining notes are on the crystal's structure and ground state.", "Tm is calculated as trivalent, with its 4f electrons held in the core, so their moment and levels are left out. Its PAW file is pslibrary's, regenerated with an added f projector that was set by agreement with VASP.", "The ground state's values with spin–orbit coupling are our DFT code's without it, plus the changes that VASP finds in r²SCAN, since our DFT code can't add it with our PAW files that hold 4f electrons in the core."], "caution": "The crystal's structure or ground state is in some doubt; see the notes after the results.", "values": {"sites": {"Au": {"isomer_shift_mm_per_s": null, "quadrupole_splitting_mm_per_s": 1.28, "Vzz_1e21_V_per_m2": 12.1, "asymmetry": 0, "Vzz_axis": "along c"}}}, "structure": {"cell": {"a": 4.401, "c": 7.199}, "sites": [["Tm", "2a", 0, 0, 0], ["Au", "2b", "1/3", "2/3", 0.2031], ["Ge", "2b", "1/3", "2/3", 0.7941]], "relaxed_in": "r²SCAN", "starting_structure": "a calculated one from the Materials Project"}, "ground_state": {"method": "r²SCAN", "program": "our DFT code", "energy_above_hull_meV_per_atom": 0, "magnetic_order_without_4f_moments": "none"}, "notes_on_the_results": {"notes": ["The parameters are for atoms at rest. Velocities are for the γ ray of 77.3 keV. The splitting has the sign of eQVzz, for the ground level's tabulated quadrupole moment Q of +547 mb (Stone, IAEA, INDC(NDS)-0833, 2021).", "At Au the isomer shift comes out as +3.38 mm/s.", "By Löwdin's projections in our DFT code, Au's d orbitals hold 9.54 electrons, and dxy + dx²−y² − (dxz + dyz)/2 − dz² is −0.07, with z along the axis of Vzz. These counts move charge from anions to cations, so they compare only between sites with like neighbours, and to about 0.03 electron. A positive imbalance makes Vzz more positive, but uneven p orbitals, which aren't counted, often outweigh it.", "The isomer shift is against a source in Pt, from the density at the nucleus by a straight line that is fitted to the measured shifts of 12 sites. It misses those by nearly a fifth of their range, so the shift isn't given as a value. Any hyperfine field from the 4f moments of Tm is left out.", "The remaining notes are on the crystal's structure and ground state.", "Learned potentials relaxed some other structures of this formula and put them higher, and DFT didn't calculate them, so one may still be lower."]}, "run_times": {"this_property": ["Our DFT code, r²SCAN single point with electric field gradients (6 atoms, 4,332 k-points): 68 s on 4 vCPUs (Intel Xeon).", "Our DFT code, r²SCAN single point with electric field gradients on a coarser k-mesh as a check (6 atoms, 2,025 k-points): 75 s on 4 vCPUs (Intel Xeon).", "Our DFT code, r²SCAN single point (6 atoms, 847 k-points): 18 s on 4 vCPUs (AMD EPYC).", "Together these used 11 vCPU-minutes."]}}